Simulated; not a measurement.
{"formula": "C24H14F12N4O8Rh2", "space_group": "P-1", "property": "Bader charges", "method": {"name": "r²SCAN+rVV10, with Bader's analysis of the density", "program": "our DFT code", "known_error": "In our tests on over 100 crystals, our DFT code's and VASP's mean charges of an element differed by 0.01 e in the median, and by about 0.3 e at most, in perchlorates, where our DFT code's match a calculation with all the electrons."}, "notes": ["Sites are numbered by element in the order of the structure's list, and are given only where an element's atoms differ by 0.05 e or more.", "A Bader charge is not an oxidation state: in a salt it's usually smaller, and in an alloy it also counts how the atoms share the space.", "Our own script averages the atoms' charges, and gives any maximum of the density on a bond between two like atoms of a non-metal or metalloid to those atoms."], "caution": "The crystal's structure or ground state is in some doubt; see the notes after the results.", "values": {"mean_charges_e": {"Rh": 1.16, "C": 0.8, "O": -1.14, "N": -1.33, "H": 0.06, "F": -0.67}, "charges_of_unlike_sites_e": {"C1": 1.78, "C2": 1.93, "C3": 1.74, "C4": 0.0, "C5": 0.62, "C6": -0.05, "C7": 1.78, "C8": -0.05, "C9": 0.02, "C10": -0.04, "C11": 1.92, "C12": 0.0, "H1": 0.08, "H2": 0.06, "H3": 0.05, "H4": 0.04, "H5": 0.05, "H6": 0.04, "H7": 0.1}, "mean_basin_volumes_Å3": {"Rh": 13.0, "C": 8.2, "O": 14.8, "N": 17.7, "H": 6.6, "F": 15.2}}, "structure": {"cell": {"a": 8.46, "b": 9.217, "c": 11.71, "alpha": 66.77, "beta": 87.77, "gamma": 62.06}, "sites": [["Rh", "2i", 0.0128, 0.0126, 0.0978], ["C", "2i", 0.0414, 0.6808, 0.1241], ["C", "2i", 0.0731, 0.4876, 0.2026], ["C", "2i", 0.1057, 0.0465, 0.3507], ["C", "2i", 0.2077, 0.1926, 0.6136], ["C", "2i", 0.3244, 0.0341, 0.469], ["C", "2i", 0.3195, 0.5741, 0.4481], ["C", "2i", 0.3471, 0.8587, 0.0138], ["C", "2i", 0.3622, 0.5629, 0.566], ["C", "2i", 0.3593, 0.0931, 0.5588], ["C", "2i", 0.4572, 0.5115, 0.3822], ["C", "2i", 0.4437, 0.2388, 0.9744], ["C", "2i", 0.4692, 0.941, 0.4135], ["O", "2i", 0.021, 0.735, 0.0067], ["O", "2i", 0.0447, 0.7601, 0.1892], ["O", "2i", 0.2627, 0.8779, 0.9185], ["O", "2i", 0.2872, 0.9008, 0.1023], ["N", "2i", 0.0427, 0.0361, 0.2691], ["N", "2i", 0.1545, 0.0748, 0.4398], ["H", "2i", 0.1381, 0.1159, 0.6572], ["H", "2i", 0.1793, 0.6329, 0.4068], ["H", "2i", 0.1064, 0.3222, 0.5395], ["H", "2i", 0.2574, 0.2189, 0.6834], ["H", "2i", 0.2547, 0.6126, 0.617], ["H", "2i", 0.4238, 0.5204, 0.2905], ["H", "2i", 0.4388, 0.8958, 0.3487], ["F", "2i", 0.0143, 0.5179, 0.6992], ["F", "2i", -0.0185, 0.5721, 0.8648], ["F", "2i", 0.2521, 0.3741, 0.249], ["F", "2i", 0.3658, 0.1998, 0.901], ["F", "2i", 0.3788, 0.4187, 0.9205], ["F", "2i", 0.3937, 0.1932, 0.0864]], "relaxed_in": "r²SCAN+rVV10", "starting_structure": "a measured one from the Crystallography Open Database"}, "ground_state": {"method": "r²SCAN+rVV10", "program": "our DFT code", "energy_above_hull_meV_per_atom": 278, "magnetic_order": "none"}, "notes_on_the_results": {"notes": ["The basins leave out 6% of the cell, where the density is under 0.001 electrons per bohr³.", "The remaining notes are on the crystal's structure and ground state.", "In our tests on compounds of Rh, Ir, Pd, Pt or Au with oxygen or a halogen, so narrow a gap in r²SCAN+rVV10 was typically 45 to 65% narrower than HSE06's, which may itself be too wide."]}, "run_times": {"this_property": ["Our DFT code, r²SCAN+rVV10 single point with Bader charges (64 atoms, 60 k-points): 74 s on 16 vCPUs (AMD EPYC)."]}}